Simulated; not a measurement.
{"formula": "Cu2NiSiS4", "space_group": "Fmm2", "property": "phonon spectrum", "method": {"name": "harmonic phonons by finite displacements in r²SCAN", "program": "The DFT code for the forces and phonopy 4.13 for the interpolation, with our own scripts for the force constants and sums", "known_error": "In our tests on crystals that r²SCAN makes magnetic metals, the highest optical frequency at Γ, without any longitudinal shift, was typically 4% from the measured one and at worst 19% (12 crystals), but it gave a stable ferromagnet (hcp Co) a large imaginary mode in two programs."}, "notes": ["The force constants are from frozen waves at 5 distinct wavevectors, on a superlattice that is at least 10 Å across.", "The electrons are smeared by 0.15 eV, which weakens any anomaly that comes from the Fermi surface.", "The sums over the modes are given whether or not the crystal survives to each temperature, and leave out anharmonicity, thermal expansion, the electrons' part and the spins' part.", "The k-points can move a metal's low modes far: in our tests a denser mesh raised one by half in one metal, and made a large imaginary one real in another.", "The spectrum is that of this magnetic state, and weak moments that the real metal lacks could hide an instability.", "An instability that the Fermi surface causes between the calculated wavevectors could be missed, as could a weak one to a uniform strain.", "The Debye temperature is that of a Debye spectrum with the same mean frequency, and can lie far from the usual one, which rests on the sound waves.", "The dispersion's lines are in the reciprocal axes of the conventional cell, and run from Γ up to the wave that doubles the primitive cell. A point with * is interpolated, which is least sure for the lowest branches, and can make a real mode imaginary.", "Wavevectors q are in the reciprocal axes of the conventional cell.", "The remaining notes are on the crystal's structure and ground state.", "r²SCAN can give a metal moments that are too large, or that the real one lacks, and can choose the wrong order."], "caution": "Some of these results are doubtful; see the notes after them.", "structure": {"cell": {"a": 7.238, "b": 7.486, "c": 10.273}, "sites": [["Cu", "8b", 0.25, 0.25, 0], ["Ni", "4a", 0, 0, 0.2373], ["Si", "4a", 0, 0, 0.7539], ["S", "8c", 0, 0.2339, 0.6333], ["S", "8d", 0.2446, 0, 0.8735]], "relaxed_in": "r²SCAN", "starting_structure": "a calculated one from the Open Quantum Materials Database"}, "values": {"has_imaginary_modes": false, "highest_frequency_cm-1": 497, "optical_frequencies_at_gamma_cm-1": [83, 97, 102, 113, 129, 134, 205, 206, 228, 281, 290, 297, 300, 301, 302, 316, 339, 379, 483, 484, 491], "frequencies_at_zone_boundary_cm-1": {"q = (1, 0, 0)": [61, 82, 83, 84, 87, 90, 116, 117, 149, 209, 209, 225, 263, 282, 287, 295, 302, 308, 328, 334, 382, 482, 482, 483], "q = (0, 0, 1)": [63, 78, 83, 87, 98, 109, 113, 116, 133, 195, 217, 232, 277, 279, 296, 300, 303, 304, 311, 335, 378, 484, 490, 497], "q = (0, 1, 0)": [66, 75, 79, 83, 85, 98, 105, 115, 158, 203, 215, 223, 270, 279, 280, 294, 304, 316, 323, 341, 382, 482, 486, 486], "q = (1/2, 1/2, 1/2)": [75, 80, 82, 90, 106, 113, 127, 141, 154, 192, 205, 214, 277, 283, 286, 306, 306, 316, 316, 327, 375, 480, 488, 496]}, "dispersion_cm-1": {"(ζ, 0, 0)": {"ζ = 0": [0, 0, 0, 83, 97, 102, 113, 129, 134, 205, 206, 228, 281, 290, 297, 300, 301, 302, 316, 339, 379, 483, 484, 491], "ζ = 1/4*": [38, 39, 65, 87, 100, 101, 111, 128, 137, 199, 204, 230, 283, 285, 300, 301, 301, 308, 317, 336, 379, 484, 484, 489], "ζ = 1/2*": [61, 73, 89, 94, 95, 102, 107, 133, 147, 188, 204, 230, 277, 285, 298, 301, 305, 313, 318, 332, 380, 484, 485, 486], "ζ = 3/4*": [65, 83, 87, 87, 94, 98, 114, 118, 150, 201, 207, 227, 268, 284, 291, 298, 306, 308, 329, 330, 381, 482, 483, 484], "ζ = 1": [61, 82, 83, 84, 87, 90, 116, 117, 149, 209, 209, 225, 263, 282, 287, 295, 302, 308, 328, 334, 382, 482, 482, 483]}, "(0, ζ, 0)": {"ζ = 0": [0, 0, 0, 83, 97, 102, 113, 129, 134, 205, 206, 228, 281, 290, 297, 300, 301, 302, 316, 339, 379, 483, 484, 491], "ζ = 1/4*": [26, 38, 61, 93, 96, 100, 115, 125, 136, 205, 208, 220, 280, 285, 292, 295, 300, 308, 323, 338, 377, 484, 484, 490], "ζ = 1/2*": [49, 69, 92, 92, 93, 100, 114, 134, 140, 200, 206, 211, 278, 281, 284, 293, 301, 313, 328, 338, 375, 482, 485, 491], "ζ = 3/4*": [67, 77, 86, 87, 88, 103, 108, 114, 154, 204, 213, 213, 273, 279, 285, 285, 306, 318, 323, 340, 379, 480, 486, 490], "ζ = 1": [66, 75, 79, 83, 85, 98, 105, 115, 158, 203, 215, 223, 270, 279, 280, 294, 304, 316, 323, 341, 382, 482, 486, 486]}, "(0, 0, ζ)": {"ζ = 0": [0, 0, 0, 83, 97, 102, 113, 129, 134, 205, 206, 228, 281, 290, 297, 300, 301, 302, 316, 339, 379, 483, 484, 491], "ζ = 1/4*": [24, 28, 43, 84, 97, 100, 112, 127, 132, 204, 208, 229, 281, 288, 298, 300, 301, 302, 315, 339, 379, 483, 485, 492], "ζ = 1/2*": [45, 52, 82, 84, 95, 97, 110, 123, 130, 202, 212, 230, 280, 284, 298, 300, 302, 303, 312, 337, 379, 483, 487, 494], "ζ = 3/4*": [59, 71, 84, 89, 97, 109, 109, 117, 129, 198, 215, 232, 278, 280, 296, 301, 302, 303, 310, 336, 378, 484, 489, 496], "ζ = 1": [63, 78, 83, 87, 98, 109, 113, 116, 133, 195, 217, 232, 277, 279, 296, 300, 303, 304, 311, 335, 378, 484, 490, 497]}}, "density_of_states": {"bin_width_cm-1": 25, "percent_of_modes": [0, 1, 5, 13, 11, 5, 2, 2, 9, 2, 2, 14, 14, 5, 0, 4, 0, 0, 0, 12]}, "mean_frequency_cm-1": 241, "mean_frequency_by_element_cm-1": {"Cu": 128, "Ni": 160, "Si": 368, "S": 286}, "debye_temperature_of_the_mean_frequency_K": 462, "widest_gap_cm-1": 97, "branch_groups": [{"branches": 9, "range_cm-1": [0, 158], "kinetic_energy_percent": {"Cu": 54, "Ni": 23, "S": 19}}, {"branches": 3, "range_cm-1": [188, 233], "kinetic_energy_percent": {"S": 45, "Si": 25, "Cu": 19, "Ni": 11}}, {"branches": 8, "range_cm-1": [263, 341], "kinetic_energy_percent": {"S": 84}}, {"branches": 1, "range_cm-1": [375, 383], "kinetic_energy_percent": {"S": 98}}, {"branches": 3, "range_cm-1": [480, 497], "kinetic_energy_percent": {"Si": 60, "S": 40}}], "zero_point_energy_meV_per_atom": 44.8, "vibrational_free_energy_meV_per_atom": {"50 K": 44, "100 K": 42, "200 K": 27, "298 K": 3, "600 K": -110, "1000 K": -318}, "vibrational_entropy_J_per_K_mol_atoms": {"50 K": 2.6, "100 K": 8.3, "200 K": 19.1, "298 K": 27.3, "600 K": 43.5, "1000 K": 56.0}, "isochoric_heat_capacity_J_per_K_mol_atoms": {"50 K": 5.3, "100 K": 11.8, "200 K": 19.0, "298 K": 21.8, "600 K": 24.1, "1000 K": 24.6}, "isochoric_specific_heat_at_298_K_J_per_g_K": 0.51, "mean_on_site_force_constant_N_per_m": {"Cu": 78, "Ni": 111, "Si": 262, "S": 176}, "rms_displacement_along_one_axis_at_298_K_Å": {"Cu": 0.113, "Ni": 0.098, "Si": 0.083, "S": 0.088}, "rms_displacement_along_one_axis_at_0_K_Å": {"Cu": 0.051, "Ni": 0.047, "Si": 0.048, "S": 0.049}, "rms_displacement_by_axis_at_298_K_Å": {"Cu": {"a": 0.115, "b": 0.113, "c": 0.111}, "Ni": {"a": 0.096, "b": 0.092, "c": 0.106}, "Si": {"a": 0.082, "b": 0.081, "c": 0.085}, "S": {"a": 0.089, "b": 0.086, "c": 0.09}}}, "ground_state": {"method": "r²SCAN", "program": "dft", "energy_above_hull_meV_per_atom": 11, "magnetic_order": "antiferromagnetic"}, "notes_on_the_results": {"notes": ["The zone's boundary is listed only where a wave doubles the cell. The softest mode there has 79% of its kinetic energy on Cu and 21% on S. Cu moves furthest.", "It's calculated as a metal, without LO–TO splitting, so if the real crystal has a gap, the top of each band of modes may be too low.", "The forces are those of its calculated antiferromagnetic order at 0 K.", "The remaining notes are on the crystal's structure and ground state.", "The crystal's relaxation began in space group I-42m with 8 atoms in the primitive cell, and didn't keep that symmetry.", "The ground state's bands, in r²SCAN, touch or overlap only slightly, and that functional can close a real gap."]}, "run_times": {"this_property": ["r²SCAN single point, 63 runs (spin-polarised): from 56 s (16 atoms, 384 k-points) to 4.4 min (32 atoms, 192 k-points) on 16 vCPUs (AMD EPYC), summing to 2.9 h.", "phonopy, phonon spectrum and thermal properties from given force constants (8 atoms): 2 s on 4 vCPUs (AMD EPYC).", "phonopy, phonon density of states from given force constants (8 atoms): 2 s on 4 vCPUs (AMD EPYC).", "phonopy, phonon dispersion from given force constants (8 atoms): 2 s on 4 vCPUs (AMD EPYC).", "Together these used 46 vCPU-hours."]}}